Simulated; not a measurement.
{"formula": "C2H3Cl3", "space_group": "P2_1/c", "property": "electric field gradients and quadrupole couplings", "method": {"name": "r²SCAN+rVV10", "program": "dft", "known_error": "In our tests on 74 crystals, 83 quadrupole couplings of various elements lay typically 10% from the measured ones, and within 25% four times in five, though small ones can be far off."}, "notes": ["The gradients are for atoms at rest. Vzz is the tensor's principal value of largest size. A coupling is the size of eQVzz/h, for the isotope's tabulated quadrupole moment Q (Stone, IAEA, INDC(NDS)-0833, 2021). A site's number counts its element's sites in the structure's order.", "Our tests had no ²H. Where water or a CH₃, NH₃ or NH₄ group turns, a measured coupling is an average, and can be far smaller.", "The remaining notes are on the crystal's structure and ground state.", "In a crystal of molecules, the gap in r²SCAN+rVV10 was typically 35 to 45% narrower than by G₀W₀ in our tests."], "structure": {"cell": {"a": 5.082, "b": 8.354, "c": 11.279, "beta": 92.12}, "sites": [["C", "4e", 0.2263, 0.2438, 0.3094], ["C", "4e", 0.2649, 0.2444, 0.1775], ["H", "4e", 0.0515, 0.1766, 0.3316], ["H", "4e", 0.2136, 0.1336, 0.8415], ["H", "4e", 0.4394, 0.1901, 0.6528], ["Cl", "4e", 0.0126, 0.6554, 0.8906], ["Cl", "4e", 0.2909, 0.0478, 0.1184], ["Cl", "4e", 0.4973, 0.653, 0.114]], "relaxed_in": "r²SCAN+rVV10", "starting_structure": "a measured one from the Crystallography Open Database"}, "values": {"sites": {"C1": {"Vzz_1e21_V_per_m2": 4.47, "asymmetry": 0.45}, "C2": {"Vzz_1e21_V_per_m2": -4.42, "asymmetry": 0.69}, "H1": {"Vzz_1e21_V_per_m2": 2.7, "asymmetry": 0.05, "isotope": "2H", "quadrupole_coupling_size_MHz": 0.187, "highest_NQR_line_MHz": 0.143}, "H2": {"Vzz_1e21_V_per_m2": 2.68, "asymmetry": 0.05, "isotope": "2H", "quadrupole_coupling_size_MHz": 0.185, "highest_NQR_line_MHz": 0.142}, "H3": {"Vzz_1e21_V_per_m2": 2.65, "asymmetry": 0.02, "isotope": "2H", "quadrupole_coupling_size_MHz": 0.183, "highest_NQR_line_MHz": 0.138}, "Cl1": {"Vzz_1e21_V_per_m2": 36.5, "asymmetry": 0.02, "Vzz_axis": "towards a neighbouring C", "isotope": "35Cl", "quadrupole_coupling_size_MHz": 72.2, "highest_NQR_line_MHz": 36.1}, "Cl2": {"Vzz_1e21_V_per_m2": 37.0, "asymmetry": 0.05, "Vzz_axis": "towards a neighbouring C", "isotope": "35Cl", "quadrupole_coupling_size_MHz": 73.1, "highest_NQR_line_MHz": 36.6}, "Cl3": {"Vzz_1e21_V_per_m2": 35.6, "asymmetry": 0.04, "Vzz_axis": "towards a neighbouring C", "isotope": "35Cl", "quadrupole_coupling_size_MHz": 70.4, "highest_NQR_line_MHz": 35.2}}}, "ground_state": {"method": "r²SCAN+rVV10", "program": "dft", "energy_above_hull_meV_per_atom": 145, "magnetic_order": "none"}, "notes_on_the_results": {"notes": ["By Löwdin's projections, Cl1's p orbital along the axis of Vzz holds 1.26 electrons, and the two across it 1.95 each on average; Cl2's p orbital along the axis of Vzz holds 1.26 electrons, and the two across it 1.95 each on average; Cl3's p orbital along the axis of Vzz holds 1.28 electrons, and the two across it 1.96 each on average. These counts move charge from anions to cations, so they compare only between sites with like neighbours, and to about 0.03 electron. In our tests such counts followed large changes of a gradient, but not always those of about 10%."]}, "run_times": {"this_property": ["r²SCAN+rVV10 single point with electric field gradients (32 atoms, 96 k-points): 12 s on 16 vCPUs (AMD EPYC).", "r²SCAN+rVV10 single point (32 atoms, 96 k-points): 13 s on 16 vCPUs (AMD EPYC).", "Together these used 6.7 vCPU-minutes."]}}